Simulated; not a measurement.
{"formula": "UBr2F2", "space_group": "C2/m", "property": "band gap", "method": {"name": "HSE06, without phonons or spin–orbit coupling", "program": "dft", "known_error": "We have no test on such magnets, and in our tests on four magnetic dioxides of actinides HSE06 missed the measured gap by 0.3 eV on average."}, "notes": ["The least direct gap is taken within one spin.", "HSE06's band edges were sought on its k-mesh, at points where the ground state's bands lie at or near their edges, and where its own levels pointed to a narrower gap. So a place that symmetry doesn't fix is usually taken from those bands, and is only rough.", "Spin–orbit coupling, which is left out, splits a partly filled f shell, and may change this gap markedly.", "Coordinates of k are in the reciprocal axes of the conventional cell.", "The remaining notes are on the crystal's structure and ground state.", "A partly filled 5f shell has several states in r²SCAN, and a calculation can end in one that is up to 0.1 eV per atom above the lowest, with another gap and another ranking of the magnetic orders.", "The ground state's moments on uranium are the spins alone, without the orbital moments that spin–orbit coupling brings. The real moments on uranium, and their order, may be quite different, or they may vanish.", "r²SCAN puts the filled 5f levels of uranium too high and the empty ones too low, so the real gap may be much wider than r²SCAN's, as it was by 1.5 to 2 eV in our tests of three dioxides.", "r²SCAN+rVV10 can choose the wrong magnetic order, or give one to a crystal that really has none."], "caution": "The crystal's structure or ground state is in some doubt; see the notes after the results.", "structure": {"cell": {"a": 10.444, "b": 7.148, "c": 7.014, "beta": 90.38}, "sites": [["U", "4i", 0.2053, 0, 0.427], ["Br", "4i", 0.0499, 0, 0.7552], ["Br", "4i", 0.3363, 0, 0.1023], ["F", "8j", 0.1608, 0.3076, 0.3986]], "relaxed_in": "r²SCAN+rVV10", "starting_structure": "a calculated one, made by putting other elements into a structure from the Materials Project or the Crystallography Open Database and relaxing it with the learned potential PET-OMat"}, "values": {"band_gap_eV": 3.08, "gap_type": "indirect", "valence_top_at": "zone-boundary point k = (1, 0, 0)", "conduction_bottom_at": "Γ", "least_direct_gap_eV": 3.12, "least_direct_gap_at": "near k = (0, 0.23, 0)", "band_gap_with_spin_orbit_eV": null}, "ground_state": {"method": "r²SCAN+rVV10", "program": "dft", "energy_above_hull_meV_per_atom": 55, "band_gap_eV": 0.94, "band_gap_with_spin_orbit_eV": 0.8, "magnetic_order": "ferromagnetic", "kind_of_order_is_decided_in_this_method": false}, "notes_on_the_results": {"notes": ["Both edges belong to the majority spin.", "HSE06 with spin–orbit coupling isn't set up here for magnets. The change that the coupling makes in r²SCAN+rVV10 would leave a gap of 2.94 eV, but what it does to this partly filled shell there needn't hold in HSE06.", "The remaining notes are on the crystal's structure and ground state.", "The crystal's relaxation moved far from the starting structure.", "The magnetic order is undecided, since the lowest states are too close to rank with confidence."]}, "run_times": {"this_property": ["HSE06 single point with band energies, 2 runs (10 atoms, 30 k-points, bands at 6 k-points, spin-polarised): 4.2 to 6.0 min each on 16 vCPUs (Intel Xeon).", "PBEsol+U single point, 2 runs (10 atoms, 8 k-points, spin-polarised): 11 to 16 s each on 4 vCPUs (Intel Xeon).", "PBEsol+U search for the lowest filling of the orbitals (10 atoms, 8 k-points, spin-polarised, light settings): 44 s on 4 vCPUs (Intel Xeon).", "Together these used 2.8 vCPU-hours."]}}